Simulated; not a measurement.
{"formula": "Mg2HgTe3", "space_group": "Cc", "property": "lattice thermal conductivity", "of": {"temperature_K": 600}, "method": {"name": "the phonons' Boltzmann equation with three-phonon, four-phonon and isotope scattering, and wave-like tunnelling between branches, on forces from r²SCAN+rVV10", "program": "The DFT code, phono3py 4.13 and FourPhonon 1.3, with our own scripts for the force constants", "known_error": "In our tests near 300 K, some in PBEsol, crystals that were too anharmonic for this method or had imaginary modes came out at 0.3 to 4 times the measured value."}, "notes": ["Mg and Hg are ordered here on sites with like surroundings, over which a real sample may mix them at random. The conductivity is the ordered model's. Scattering by disorder is left out, so the disordered alloy's may be several times lower, above all where it mixes unlike masses.", "An element's sites are numbered in the order in which the structure lists them.", "Wavevectors q are in the reciprocal axes of the conventional cell. After ≡ comes the shortest equivalent one.", "The values leave out spin–orbit coupling.", "The remaining notes are on the crystal's structure and ground state.", "The gap in r²SCAN+rVV10 is typically 20 to 30% too narrow, by our tests.", "With spin–orbit coupling a gap in r²SCAN+rVV10 is usually too narrow, so it needn't be nearer the real one than the gap without."], "caution": "Some of these results are doubtful; see the notes after them.", "values": {"conductivity_W_per_m_K": null}, "structure": {"cell": {"a": 7.917, "b": 13.709, "c": 7.936, "beta": 109.59}, "sites": [["Mg", "4a", 0, 0.0827, 0], ["Mg", "4a", 0.0044, 0.2496, 0.5006], ["Hg", "4a", 0.0025, 0.4159, 0.9991], ["Te", "4a", 0.3739, 0.0854, 0.1207], ["Te", "4a", 0.3771, 0.253, 0.6286], ["Te", "4a", 0.3832, 0.4161, 0.128]], "relaxed_in": "r²SCAN+rVV10", "starting_structure": "a calculated one from the Alexandria database"}, "ground_state": {"method": "r²SCAN+rVV10", "program": "dft", "energy_above_hull_meV_per_atom": 12, "magnetic_order": "none"}, "notes_on_the_results": {"notes": ["The conductivity isn't settled, since in displacements as large as thermal motion's at 600 K the cubic forces are 35.8% of the harmonic ones, and we trust force constants of the lattice at rest only up to 30%. Its phonons' widths are on average 7.5% of their frequencies. The fitted force constants give no imaginary phonon.", "The solution itself came to 0.56 W/(m K), as a mean over directions. That and the figures below may be far off, and count as no values. In our tests, crystals that were too anharmonic mostly came out at 0.4 to 0.9 times their measured conductivities, but CuI at 4 times. The force constants were fitted to the forces in 142 randomly displaced supercells, with Born charges found by perturbation theory with r²SCAN.", "By direction, the solution came to 0.58 W/(m K) along a, 0.49 along b and 0.60 along c.", "The heat capacity is 1.21 MJ/(m³ K). In displacements as large as classical thermal motion's, the cubic forces are 36% of the harmonic ones. The strongest bonds set that figure, which says little of a loosely held atom. Over all the modes, most of which carry little heat, the phonons' widths are on average 7.5% of their frequencies, and would be 4.0% without four-phonon scattering. Four-phonon collisions make 36% of the scattering of those that carry the heat.", "Half of the heat is carried by phonons below 17 cm⁻¹, and nine tenths below 73, in a spectrum that reaches 279 and whose widest gap runs from 133 to 237. Half is carried by free paths of over 31 nm, in modes that hold 0.33% of the heat capacity. Half is carried by phonons that are faster than 1.5 km/s, and half by those that live longer than 17 ps. These medians follow whichever modes still carry the heat, so more scattering can raise them.", "By frequency, in steps of 10 cm⁻¹ from zero, the shares of the heat are 21, 39, 9, 3, 5, 4, 6, 6 and 3%, with 3% above 90. By branch, counted from the lowest at each wavevector, the first 6 carry 28, 29, 11, 1, 2 and 1%, and the other 30 together 28%.", "These are the 8 modes with the largest shares of the heat on this mesh of 810 wavevectors, each with its number of equivalent wavevectors, its frequency, speed and lifetime, and their joint share: branch 3 at q = (0, 1/5, 0), ×2, 16 cm⁻¹, 3.1 km/s, 38 ps, 4.0%; branch 2 at q = (1/9, 1/5, 0), ×4, 13 cm⁻¹, 1.9 km/s, 51 ps, 3.2%; branch 2 at q = (0, 0, 1/9), ×2, 7 cm⁻¹, 1.5 km/s, 130 ps, 3.1%; branch 2 at q = (1/9, 0, −1/9), ×2, 10 cm⁻¹, 1.7 km/s, 85 ps, 2.7%; branch 1 at q = (0, 1/5, 1/9), ×4, 10 cm⁻¹, 1.7 km/s, 51 ps, 2.6%; branch 1 at q = (1/9, 0, 0), ×2, 7 cm⁻¹, 1.4 km/s, 120 ps, 2.5%; branch 2 at q = (1/9, 1/5, −1/9), ×4, 11 cm⁻¹, 1.5 km/s, 63 ps, 2.5%; branch 1 at q = (1/9, 1/5, 0), ×4, 10 cm⁻¹, 1.6 km/s, 52 ps, 2.4%. The modes nearest Γ also stand for the longer waves that the mesh misses, so their shares, and those of the lowest frequencies, depend on the mesh. The four-phonon rates are sampled at random, so the lifetime and share of a mode that is scattered mostly that way can be far off.", "It would be 59% higher without four-phonon scattering, the same with one isotope of each element, and the same by relaxation times, which treat every collision as resisting the flow. Tunnelling between modes gives 22% of it, or 0.12 W/(m K), which is left out of the shares of the heat above. Our own correction for the longest sound waves, which phono3py's mesh samples poorly, gives 13% of the conductivity. In grains of 100 nm, whose walls scatter every phonon, it is 0.43 W/(m K), or 77% as much. Of the heat in those grains, tunnelling aside, half is carried below 22 cm⁻¹ and nine tenths below 79, and the lowest three branches carry 55%. With the bulk crystal's tunnelling, the conductivity within such a grain is 0.43 W/(m K) along a, 0.37 along b and 0.47 along c. Tunnelling isn't calculated again for the mean values without four-phonon scattering, with one isotope of each element and in grains, but is held at 0.12 W/(m K).", "By the fitted force constants, the lowest optical mode at Γ is 24 cm⁻¹, moving the atoms mostly along a, with 64% of its kinetic energy on Hg and 34% on Te (22% on Te3); and the lowest mode of the waves that double the cell, at the zone-boundary point q = (1, 0, 0) ≡ (0, 1, 0), is 20 cm⁻¹, with 67% of its kinetic energy on Hg and 32% on Te (26% on Te1). Under 40 cm⁻¹ the fit can be off by tens of cm⁻¹, and can hide a weak instability.", "At 600 K its phonons are strongly damped. Heat then also shifts their frequencies, which is left out, and can change the value by a third or more. This cell is nearly made up of copies of a smaller one, whose branches it folds together, so tunnelling's share isn't settled. In our test, on structures that a learned potential relaxed and with its forces, practically pure MgO, Si and AlN in cells of 16 to 64 atoms got 11 to 25% less conductivity than in their own cells, and up to 22% of it counted as tunnelling, against under 1%.", "A separate calculation of its harmonic spectrum, by frozen waves, found no imaginary mode at its own wavevectors."]}, "run_times": {"this_property": ["Drawing of randomly displaced supercells: 2 s on 4 vCPUs (AMD EPYC).", "r²SCAN+rVV10 single point, 76 runs: from 13 s (36 atoms, 4 k-points) to 3.7 min (36 atoms, 12 k-points) on 4 vCPUs, summing to 56 min.", "r²SCAN+rVV10 single point, 14 runs: from 3 s (48 atoms, 2×2×2 k-mesh) to 4 s (60 atoms, 12 k-points) on one H100 GPU, summing to 45 s.", "r²SCAN+rVV10 single point, 56 runs: from 6 s (36 atoms, 4 k-points) to 28 s (60 atoms, 4 k-points) on 16 vCPUs, summing to 14 min.", "r²SCAN DFPT permittivity and Born charges with their ground state (12 atoms, 36 k-points, 6×6×6 k-mesh for the density and further k-points of its own for the field's response): 8 s on one H100 GPU.", "phono3py and FourPhonon, phonon Boltzmann transport with three-phonon scattering and randomly sampled four-phonon processes, after a fit of force constants to given forces (12 atoms, 810 three-phonon q-points): 9.6 min on 16 vCPUs (Intel Xeon).", "Together these used 10 vCPU-hours and 54 s of an H100."]}}